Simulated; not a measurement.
{"material": "amorphous Hf₀.₆Si₀.₄O₂ on GaAs", "family": "amorphous insulators on silicon, germanium and other cubic channels", "design": {"channel": "GaAs", "host": "Hf", "guest": "Si", "share": 0.4, "nitrogen": 0}, "what": "one cell of amorphous Hf₀.₆Si₀.₄O₂", "formula": "Hf21O70Si14", "method": "Quenched from the melt with the learned potential PET-MAD, which also gave the vibrations, and relaxed with its cell in r²SCAN (our DFT code). The gap with vibrations is from one snapshot, so its difference from the gap at rest is noisy. A gap is at Γ. It passes over one filled level for every 20 anions, and up to as many empty ones that are spread over fewer than ten atoms. The optical permittivity is from r²SCAN in VASP.", "check_against_measurements": {"summary": "This method failed its check, against internal photoemission from one group on 12 channels and photoemission from seven groups on silicon. Between channels, a change in the insulator's conduction edge over the channel's valence edge was 0.68 eV off (root mean square), where 0.5 was allowed and predicting no change gives 0.70. A change of insulator was 0.69 eV off for electrons, against 0.64, and 0.87 for holes, against 0.92. Without silica, both were about twice as far off as predicting no change. Against internal photoemission, the conduction edges of insulators other than silica lay 0.5 eV too low on silicon, on average, and 0.5 eV too high on germanium. Barriers for holes were 0.7 eV too high on average, and Al₂O₃'s and HfO₂'s on silicon 0.9 to 2.3 eV too high. Nine of the alloy channels weren't compared, SiGe among them. The channel's gap, which the barrier for electrons subtracts, is unchecked, as are the density, the permittivity and the bonds.", "properties": {}}, "caveats": ["By our own rule, a cell is partly crystallised if its cations' strongest Bragg peak is over half a perfect crystal's. Glassy ones have 0.15 to 0.4 of it, and some lie between.", "The hybrid's gaps of these glasses can miss those of real films by about 2 eV either way. Silica's is 9.9 eV against a measured 8.9 (Afanas'ev and Stesmans, 2000)."], "quench_ps": 13.8, "partly_crystallised": false, "density_g_cm3": 5.82, "optical_permittivity_zz": 3.132, "gap_ev": {"r2scan": 4.897, "hse06": 6.076, "dielectric_dependent_pbe0": 7.546, "dielectric_dependent_pbe0_with_vibrations": 7.311}, "cations": {"Hf": {"anions_around": 5.81, "median_bond_angstrom": 2.072}, "Si": {"anions_around": 4.0, "median_bond_angstrom": 1.624}}, "largest_force_left_ev_angstrom": 0.029, "structure_from_learned_potential": {"lattice_angstrom": [[11.49, 0.0, 0.0], [0.0, 11.49, 0.0], [0.0, 0.0, 11.49]], "sites_fractional": [["O", 0.2058, 0.0344, 0.553], ["Hf", 0.3214, 0.7246, 0.1456], ["Hf", 0.7139, 0.5354, 0.3073], ["O", 0.9879, 0.7002, 0.325], ["Hf", 0.0859, 0.082, 0.4143], ["O", 0.9347, 0.1744, 0.9916], ["O", 0.7543, 0.1403, 0.7116], ["Hf", 0.5686, 0.0583, 0.104], ["O", 0.7407, 0.2699, 0.9128], ["O", 0.4482, 0.9365, 0.623], ["Hf", 0.1476, 0.1494, 0.6799], ["O", 0.9446, 0.114, 0.2995], ["O", 0.421, 0.7549, 0.468], ["Hf", 0.317, 0.0689, 0.9424], ["O", 0.8685, 0.8735, 0.9002], ["O", 0.8443, 0.756, 0.4839], ["O", 0.025, 0.3107, 0.167], ["O", 0.6726, 0.4894, 0.9382], ["O", 0.2712, 0.4088, 0.4708], ["Hf", 0.6978, 0.8782, 0.9197], ["O", 0.6886, 0.7024, 0.9342], ["O", 0.7903, 0.6947, 0.7127], ["Hf", 0.7787, 0.069, 0.3416], ["O", 0.6387, 0.2087, 0.1361], ["O", 0.2711, 0.1361, 0.7958], ["O", 0.1665, 0.3169, 0.6555], ["O", 0.0279, 0.6932, 0.6356], ["Si", 0.1842, 0.3758, 0.3633], ["O", 0.623, 0.4584, 0.1821], ["O", 0.7503, 0.6696, 0.1691], ["O", 0.0943, 0.4893, 0.3512], ["Si", 0.3718, 0.4848, 0.9932], ["Si", 0.2576, 0.4137, 0.6104], ["Si", 0.925, 0.8155, 0.3816], ["O", 0.0873, 0.8657, 0.8516], ["O", 0.1759, 0.0728, 0.2485], ["O", 0.9676, 0.3781, 0.8875], ["O", 0.5908, 0.4828, 0.6908], ["Si", 0.4877, 0.6897, 0.3666], ["O", 0.3296, 0.9573, 0.3614], ["Hf", 0.6652, 0.8158, 0.2318], ["O", 0.8814, 0.8827, 0.6712], ["O", 0.7974, 0.0103, 0.4936], ["O", 0.4892, 0.1117, 0.9494], ["O", 0.5012, 0.3057, 0.3415], ["O", 0.1279, 0.2518, 0.391], ["Si", 0.9399, 0.4187, 0.168], ["Hf", 0.3217, 0.8891, 0.5215], ["O", 0.02, 0.9132, 0.4171], ["O", 0.4486, 0.3689, 0.0448], ["Si", 0.297, 0.9972, 0.2299], ["Hf", 0.0732, 0.51, 0.9367], ["O", 0.0022, 0.1429, 0.5552], ["O", 0.1973, 0.6606, 0.2375], ["Si", 0.7891, 0.7898, 0.6081], ["Si", 0.6079, 0.306, 0.4337], ["O", 0.1738, 0.6821, 0.4593], ["Hf", 0.998, 0.9997, 0.9323], ["O", 0.3911, 0.5582, 0.1144], ["O", 0.7032, 0.2107, 0.395], ["Si", 0.8752, 0.2948, 0.9538], ["Si", 0.1102, 0.6306, 0.342], ["O", 0.8656, 0.4635, 0.2761], ["O", 0.0084, 0.086, 0.7716], ["O", 0.5392, 0.2794, 0.7906], ["Si", 0.1591, 0.6664, 0.5992], ["Hf", 0.0399, 0.1337, 0.146], ["O", 0.6686, 0.4344, 0.4321], ["O", 0.2701, 0.889, 0.1457], ["Hf", 0.7908, 0.5872, 0.0185], ["O", 0.4772, 0.7632, 0.2417], ["O", 0.5209, 0.7509, 0.7558], ["Hf", 0.6358, 0.1422, 0.8321], ["Hf", 0.4295, 0.4229, 0.2405], ["O", 0.3936, 0.069, 0.1521], ["Hf", 0.9566, 0.7411, 0.7875], ["Hf", 0.5868, 0.5979, 0.8154], ["Hf", 0.2388, 0.7814, 0.8397], ["O", 0.6367, 0.9921, 0.2615], ["O", 0.5597, 0.2862, 0.5649], ["O", 0.9674, 0.9855, 0.0985], ["O", 0.9128, 0.6185, 0.9051], ["Hf", 0.6256, 0.3498, 0.0422], ["O", 0.2364, 0.4554, 0.9653], ["O", 0.2674, 0.3752, 0.2494], ["Si", 0.5541, 0.8674, 0.6837], ["O", 0.657, 0.8382, 0.5912], ["O", 0.7016, 0.0463, 0.9722], ["O", 0.6125, 0.9552, 0.7832], ["O", 0.113, 0.644, 0.8361], ["Hf", 0.8776, 0.0561, 0.6382], ["O", 0.3353, 0.9151, 0.8818], ["O", 0.8311, 0.3815, 0.0693], ["O", 0.4414, 0.5441, 0.8866], ["O", 0.1507, 0.0833, 0.0052], ["O", 0.3824, 0.3936, 0.6691], ["O", 0.2093, 0.5429, 0.6429], ["O", 0.61, 0.8737, 0.0739], ["Si", 0.5193, 0.3614, 0.6775], ["O", 0.989, 0.5302, 0.0933], ["O", 0.6331, 0.6925, 0.3684], ["O", 0.2792, 0.7043, 0.9839], ["O", 0.4504, 0.5572, 0.3462], ["O", 0.2446, 0.7727, 0.6518], ["O", 0.8241, 0.872, 0.2946]]}, "structure_after_r2scan": {"lattice_angstrom": [[11.013, -0.135, 0.02], [-0.135, 11.445, 0.028], [0.02, 0.028, 11.911]], "sites_fractional": [["O", 0.2098, 0.0209, 0.5554], ["Hf", 0.2999, 0.7204, 0.1406], ["Hf", 0.7256, 0.5445, 0.3025], ["O", 0.9857, 0.6935, 0.3415], ["Hf", 0.101, 0.075, 0.412], ["O", 0.9481, 0.1861, 0.9803], ["O", 0.7597, 0.1584, 0.7085], ["Hf", 0.5762, 0.0584, 0.0951], ["O", 0.7436, 0.2771, 0.9104], ["O", 0.426, 0.9134, 0.6286], ["Hf", 0.1537, 0.1292, 0.6789], ["O", 0.9465, 0.106, 0.3024], ["O", 0.4201, 0.7587, 0.4507], ["Hf", 0.3167, 0.0499, 0.9497], ["O", 0.8564, 0.8825, 0.8829], ["O", 0.8326, 0.7497, 0.4885], ["O", 0.0303, 0.3067, 0.1697], ["O", 0.6868, 0.4938, 0.9398], ["O", 0.286, 0.3995, 0.476], ["Hf", 0.6769, 0.8772, 0.9064], ["O", 0.7023, 0.7061, 0.9414], ["O", 0.7764, 0.6893, 0.7166], ["Hf", 0.7741, 0.0686, 0.3478], ["O", 0.6508, 0.2091, 0.1333], ["O", 0.2675, 0.0825, 0.7978], ["O", 0.1919, 0.2949, 0.6596], ["O", 0.0103, 0.6967, 0.6344], ["Si", 0.1899, 0.3757, 0.3747], ["O", 0.6339, 0.4646, 0.1795], ["O", 0.7632, 0.6773, 0.1668], ["O", 0.099, 0.4901, 0.3795], ["Si", 0.3827, 0.4874, 0.9876], ["Si", 0.2622, 0.4088, 0.6092], ["Si", 0.9209, 0.811, 0.3917], ["O", 0.0891, 0.8669, 0.8524], ["O", 0.1738, 0.0801, 0.241], ["O", 0.9743, 0.4004, 0.8895], ["O", 0.6147, 0.4831, 0.6984], ["Si", 0.4831, 0.6942, 0.3498], ["O", 0.2981, 0.9571, 0.364], ["Hf", 0.6681, 0.8194, 0.2198], ["O", 0.8717, 0.8806, 0.6669], ["O", 0.7817, 0.0106, 0.4967], ["O", 0.4839, 0.1232, 0.9543], ["O", 0.5004, 0.313, 0.334], ["O", 0.1332, 0.2481, 0.3967], ["Si", 0.9506, 0.4187, 0.1622], ["Hf", 0.3012, 0.8658, 0.518], ["O", 0.0232, 0.9072, 0.4252], ["O", 0.4567, 0.3746, 0.0435], ["Si", 0.2868, 0.9893, 0.2305], ["Hf", 0.092, 0.5327, 0.9371], ["O", 0.0093, 0.1291, 0.5529], ["O", 0.2082, 0.6588, 0.2646], ["Si", 0.7793, 0.7824, 0.6096], ["Si", 0.6072, 0.3149, 0.4279], ["O", 0.1748, 0.6933, 0.4802], ["Hf", 0.9876, 0.0073, 0.9289], ["O", 0.3874, 0.5646, 0.104], ["O", 0.7008, 0.2141, 0.3953], ["Si", 0.8845, 0.3056, 0.9478], ["Si", 0.1146, 0.6308, 0.3658], ["O", 0.8757, 0.4653, 0.2664], ["O", 0.0021, 0.0799, 0.7676], ["O", 0.53, 0.2767, 0.7722], ["Si", 0.1477, 0.6583, 0.6182], ["Hf", 0.0305, 0.1299, 0.1457], ["O", 0.676, 0.4427, 0.4224], ["O", 0.2416, 0.8792, 0.1571], ["Hf", 0.8059, 0.5952, 0.0253], ["O", 0.4677, 0.7656, 0.2288], ["O", 0.5431, 0.7701, 0.7872], ["Hf", 0.6356, 0.1513, 0.8236], ["Hf", 0.4317, 0.4272, 0.2311], ["O", 0.3953, 0.0477, 0.1518], ["Hf", 0.952, 0.7502, 0.7856], ["Hf", 0.6135, 0.6006, 0.8174], ["Hf", 0.2383, 0.7762, 0.8479], ["O", 0.6404, 0.9939, 0.2503], ["O", 0.5541, 0.3033, 0.555], ["O", 0.9351, 0.9955, 0.0877], ["O", 0.933, 0.6459, 0.9204], ["Hf", 0.6394, 0.3518, 0.0461], ["O", 0.2465, 0.4479, 0.9536], ["O", 0.2629, 0.3848, 0.2565], ["Si", 0.5465, 0.8716, 0.6879], ["O", 0.6423, 0.8283, 0.5945], ["O", 0.6977, 0.047, 0.9571], ["O", 0.6054, 0.9755, 0.7676], ["O", 0.1194, 0.6398, 0.8045], ["Hf", 0.8705, 0.0568, 0.6338], ["O", 0.3504, 0.8842, 0.9286], ["O", 0.8396, 0.3808, 0.0669], ["O", 0.4522, 0.5585, 0.8883], ["O", 0.1476, 0.071, 0.0113], ["O", 0.3916, 0.4268, 0.6683], ["O", 0.1824, 0.5239, 0.6304], ["O", 0.6113, 0.876, 0.0664], ["Si", 0.5259, 0.3717, 0.6712], ["O", 0.0029, 0.5324, 0.0923], ["O", 0.6336, 0.7007, 0.3522], ["O", 0.2114, 0.6847, 0.9946], ["O", 0.4497, 0.5588, 0.3344], ["O", 0.2456, 0.7606, 0.666], ["O", 0.8246, 0.8698, 0.3038]]}, "run_times": ["r²SCAN and HSE06 on the channel's crystal in our DFT code (8 atoms): 46 s on 16 vCPUs (Intel Xeon).", "melt, quench and vibrations of the glass with PET-MAD, 6 runs (105 atoms): 1,187 to 1,259 s each on 4 vCPUs (Intel Xeon).", "r²SCAN relaxation of the glass in our DFT code, 6 runs (105 atoms): 178 to 429 s each on 16 vCPUs (AMD EPYC, Intel Xeon).", "levels of the glass in our DFT code, once with HSE06 and twice with dielectric-dependent PBE0, 6 runs (105 atoms): 356 to 573 s each on 16 vCPUs (AMD EPYC, Intel Xeon).", "melt and quench of the insulator on the channel with PET-MAD, 10 runs (235 atoms): 519 to 1,441 s each on 16 vCPUs (AMD EPYC, Intel Xeon).", "r²SCAN relaxation of the stack in our DFT code, 10 runs (235 atoms): 245 to 468 s each on 16 vCPUs (AMD EPYC, Intel Xeon)."]}